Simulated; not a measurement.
{"defect": "a vacancy of O", "place": "9.0 Å from the electrode's outer plane at interface 1, in the monoclinic HfO₂", "stack": "monoclinic HfO₂(001) between TaC(001) electrodes", "series": ["A vacancy of O (3-fold in the interior), in a stack of monoclinic HfO₂(001) between TaC(001) electrodes, by its depth", "A vacancy of O in the middle of the oxide, for monoclinic HfO₂ between electrodes, by the electrode"], "model": "The clean cell has 310 atoms and an area of 132 Å², with sides of 11.5 and 11.6 Å. It repeats the electrode and the oxide with no vacuum, so it's a shorted capacitor with two interfaces, whose outer planes of metal are 19.3 Å apart. The electrode is 5 atomic planes of rock-salt TaC(001). It's strained by +1.8% and +0.5% in the plane, to fit the oxide, which has r²SCAN's lattice. The oxide has its exact formula, with no further oxygen for the electrode. From interface 1 to 2, its planes of 10 cations have 13, 17, 20, 20, 20, 18 and 12 O atoms before, between and after them. The electrode has drawn O outwards, so that the oxide's outer layers are rebuilt and have O vacancies of their own. The learned potential PET-MAD annealed its faces from 2200 K, with springs that kept the electrode whole and the layers from mixing. r²SCAN took the lowest of 2 such stacks, tried 14 local disturbances on it (none of the last round lowered it by over 0.06 eV), and relaxed its atoms and period. It is one model, and a real interface has many structures. ", "method": "Plane-wave PAW DFT, with waves that fade out about a cutoff of 510 eV and end at 561, a shifted 2×2×1 k-mesh and 0.2 eV of Gaussian smearing, extrapolated to none. The meta-GGA r²SCAN and the screened hybrid HSE06 each relaxed all the atoms, and the meta-GGA LAK is a single point on r²SCAN's structures. Each functional's last run had a search for lower electronic states, and a free spin unless a note says otherwise. A hybrid gives the oxide the widest gap of these, and is the least suited to the metal. The learned potential PET-MAD relaxed 9 starts at this site. r²SCAN relaxed 2 of the resulting forms and the unrelaxed site, and then the lowest with its ions moved as for a higher and a lower charge. HSE06 began from r²SCAN's lowest, from any near rival of another charge, from the unrelaxed site, and with those moves if a level lay near the Fermi level. Before r²SCAN's lowest form was chosen, another learned potential relaxed 64 distortions of the best so far, which gave no new form to try. The lattice is the clean stack's. Every formation energy includes r²SCAN's step to a 4×4×1 mesh, which is −0.00 eV. The oxide's band edges are its bulk's in the same functional, lined up by the potential at its inner atoms. The cell is neutral, so any charge on the defect comes from the electrodes, whose Fermi level sets it. Every value is for this cell's 7.5 × 10¹³ defects per cm², with no correction to a lone defect. Inside the oxide that density favours smaller charges, lowers a positive defect's levels and raises a negative one's. No value has vibrations or temperature.", "known_errors": "Against 10 measured barriers for electrons, in stacks with stoichiometric interfaces, HSE06 was 1.34 eV off on average (42% of their size), mostly too low. That failed our check, as it did no better between like cases than predicting no change. Against 8 measured barriers for electrons, in stacks with oxidised interfaces, HSE06 was 0.80 eV off on average (25% of their size), mostly too low. That failed our check, as it did no better between like cases than predicting no change. A defect's shift of the barrier had the measured sign in 9 of 9 cases in HSE06, as a median over sites, though 7 of those medians were under 0.1 eV. No formation energy or size of a shift was checked. Where this model's barriers differ from a real gate's, a defect inside the oxide can take another charge there, and its energy differs by about its charge times that. In r²SCAN, doubling the cell's area (at one k-point) lowered the formation energies of charged defects inside the oxide by 0.07 to 0.21 eV in HfO₂ (four cases, averaging 3.5% of their mean size) and by 0.4 to 0.5 eV in SiO₂ (three, 23%). It moved two in amorphous Al₂O₃ by −0.1 and +0.7 eV, the second of which had rebuilt the small cell's glass, and two at an interface by up to 0.06 eV. A harder search, from other random starts, agreed within 0.02 eV in 22 of 23 sampled cases, and lowered one O vacancy in a glass by 1.4 eV (23%). Both used only PET-MAD. Further starts from another learned potential lowered 5 of 50 cases by over 0.1 eV, by a median of 0.4 eV (19%) and up to 4.8, and the method says whether this case had those. No search annealed, so a lower form can still be missed, above all in a glass.", "conventions": "A formation energy exchanges atoms with O₂ molecules. Edges and peaks count from the Fermi level, and the near atoms' places from the defect, with z rising through the oxide from interface 1 to 2. The barrier runs from the Fermi level to the oxide's conduction edge, and HSE06's is for its own relaxed stack. The bands' shift fades towards a far electrode because the two are shorted. A peak is one in the density of Kohn–Sham states on the oxide's atoms near the defect, between −5 and +2.8 eV, and isn't a charge transition level. An orbital of both spins that lay wholly on those atoms would count as two states. The defect's charge state counts from the clean site, and is inferred from the count of electrons, the spin and the electrode's gain of Bader electrons, where those agree. Other charge states are given if they were found within 0.7 eV in r²SCAN, or 0.35 in HSE06. The electrode's gain is a tenth to four fifths of the charge, since the oxide's polarisation offsets part of it, and its outer layer can take part. The energy of moving this site's O atom elsewhere is the vacancy's formation energy plus that of the O in its new place, in a separate cell with r²SCAN's structure, so the two don't interact. A negative scavenging energy means that the electrode's interior would take it. An O that is added at the interface often takes another's site and pushes that one along it or into the oxide, so its energy depends on this model's structure.", "the_site_in_the_clean_stack_in_r²SCAN": [{"atom": "O214", "bonds_angstrom": ["Hf 2.03", "Hf 2.06", "Hf 2.13"], "bader_charge": -1.34}], "formation_energy_eV": {"HSE06": 6.46, "LAK": 6.68, "r²SCAN": 6.74}, "inferred_charge_state": {"HSE06": "0", "LAK": "0", "r²SCAN": "0"}, "scavenging_energies_eV": {"between the electrode's inner atoms": {"HSE06": 7.94, "LAK": 8.35, "r²SCAN": 7.95}, "in a vacancy of C that the electrode already has": {"HSE06": 4.17, "LAK": 4.02, "r²SCAN": 3.91}}, "moving_its_O_to_the_nearer_interface_eV": {"HSE06": 2.84, "LAK": 2.47, "r²SCAN": 2.74}, "agreement_of_the_functionals": {"formation_energy": "the same sign in all, with a spread of 0.28 eV, or 4% of its mean size"}, "relaxed_structure": {"HSE06": {"bonds_angstrom": {"Hf204": {"O198": 2.06, "O195": 2.06, "O219": 2.14, "O225": 2.2, "O184": 2.23, "O189": 2.36}, "Hf208": {"O199": 2.03, "O193": 2.09, "O229": 2.1, "O218": 2.13, "O223": 2.36, "O188": 2.43}, "Hf234": {"O243": 2.02, "O229": 2.03, "O225": 2.07, "O250": 2.1, "O220": 2.38, "O254": 2.4}}, "distances_across_the_vacancy_angstrom": {"Hf208–Hf234": {"now": 3.32, "clean": 3.36}, "Hf204–Hf234": {"now": 3.33, "clean": 3.42}, "Hf204–Hf208": {"now": 3.71, "clean": 3.85}}, "largest_move_of_a_host_atom_angstrom": {"within 5 Å": 0.14, "beyond": 0.04}, "near_atoms_angstrom": {"Hf204": [-0.46, 1.74, -0.7], "Hf208": [0.84, -1.73, -0.53], "Hf234": [-1.02, -0.34, 1.84], "O229": [-0.16, -2.09, 1.29], "O225": [-1.84, 1.35, 0.96], "O184": [-0.1, 0.53, -2.53], "O198": [1.54, 2.01, -1.07], "O243": [0.7, 0.33, 2.66], "O199": [-0.88, -2.3, -1.45], "O223": [2.61, -0.89, 0.78], "O193": [2.25, -0.82, -1.79], "O220": [-2.81, -1.18, 0.51], "O195": [-2.31, 1.59, -1.61], "O219": [-0.4, 3.44, 0.59], "Hf238": [2.69, 0.72, 2.16], "Hf178": [1.83, 1.03, -2.97], "Hf210": [-3.64, 0.55, -0.39], "O218": [1.74, -3.43, 0.37], "O250": [-2.42, -1.3, 3.08], "O254": [-1.5, 1.11, 3.7], "O188": [1.36, -3.16, -2.43], "O189": [-0.69, 3.66, -2.06]}}, "r²SCAN": {"bonds_angstrom": {"Hf204": {"O198": 2.06, "O195": 2.06, "O219": 2.13, "O225": 2.19, "O184": 2.23, "O189": 2.35}, "Hf208": {"O199": 2.03, "O193": 2.09, "O229": 2.11, "O218": 2.13, "O223": 2.36, "O188": 2.43}, "Hf234": {"O243": 2.01, "O229": 2.03, "O225": 2.07, "O250": 2.1, "O220": 2.39, "O254": 2.4}}, "distances_across_the_vacancy_angstrom": {"Hf208–Hf234": {"now": 3.32, "clean": 3.37}, "Hf204–Hf234": {"now": 3.33, "clean": 3.42}, "Hf204–Hf208": {"now": 3.71, "clean": 3.86}}, "largest_move_of_a_host_atom_angstrom": {"within 5 Å": 0.15, "beyond": 0.04}}}, "electrons": {"HSE06": {"those_edges_as_the_layer_of_defects_shifts_them_eV": {"valence": -4.7}, "peaks_that_it_adds_in_that_gap": [{"eV": -1.45, "state": "filled", "states_on_the_near_atoms": 1.8, "mostly_on": ["Hf204", "Hf208", "Hf234"]}], "bader_electrons_gained_by_the_electrode": 0.0, "bader_charges": {"Hf204": 2.27, "Hf208": 2.4, "Hf234": 2.39}, "their_changes_from_the_clean_stack": {"Hf204": -0.49, "Hf208": -0.38, "Hf234": -0.38}, "spin_on_the_near_atoms_muB": 0.0, "shift_of_the_oxide's_bands_eV_by_distance_from_that_interface": {"4 Å": 0.0, "7 Å": 0.0, "10 Å": -0.01, "13 Å": 0.0, "15 Å": 0.0}}, "LAK": {"those_edges_as_the_layer_of_defects_shifts_them_eV": {"valence": -4.11, "conduction": 0.69}, "peaks_that_it_adds_in_that_gap": [{"eV": -1.3, "state": "filled", "states_on_the_near_atoms": 1.8, "mostly_on": ["Hf204", "Hf208", "Hf234"]}], "bader_electrons_gained_by_the_electrode": -0.01, "bader_charges": {"Hf204": 2.25, "Hf208": 2.4, "Hf234": 2.4}, "their_changes_from_the_clean_stack": {"Hf204": -0.52, "Hf208": -0.38, "Hf234": -0.38}, "spin_on_the_near_atoms_muB": 0.0, "shift_of_the_oxide's_bands_eV_by_distance_from_that_interface": {"4 Å": 0.0, "7 Å": 0.01, "10 Å": 0.01, "13 Å": 0.01, "15 Å": 0.0}}, "r²SCAN": {"those_edges_as_the_layer_of_defects_shifts_them_eV": {"valence": -3.95}, "peaks_that_it_adds_in_that_gap": [{"eV": -1.11, "state": "filled", "states_on_the_near_atoms": 1.8, "mostly_on": ["Hf204", "Hf208", "Hf234"]}], "bader_electrons_gained_by_the_electrode": -0.01, "bader_charges": {"Hf204": 2.24, "Hf208": 2.35, "Hf234": 2.35}, "their_changes_from_the_clean_stack": {"Hf204": -0.48, "Hf208": -0.38, "Hf234": -0.38}, "spin_on_the_near_atoms_muB": 0.0, "shift_of_the_oxide's_bands_eV_by_distance_from_that_interface": {"4 Å": 0.0, "7 Å": 0.01, "10 Å": 0.01, "13 Å": 0.01, "15 Å": 0.0}}}, "run_times": ["search of the defect's forms with the learned potential PET-MAD, 5 runs (309 to 311 atoms): 170 to 667 s each on 16 vCPUs (AMD EPYC, Intel Xeon).", "relaxation with r²SCAN, 19 runs (309 to 311 atoms): 148 to 3,078 s each on 32 vCPUs (AMD EPYC, Intel Xeon).", "single point with r²SCAN, 12 runs (309 to 311 atoms): 501 to 1,803 s each on 32 vCPUs (AMD EPYC, Intel Xeon).", "relaxations with a learned potential, and not DFT, 5 runs (309 to 311 atoms): 8 to 19 s each on one shared H100.", "single point with HSE06, 7 runs (309 to 311 atoms): 294 to 372 s each on one H200.", "relaxation with HSE06, 4 runs (309 to 310 atoms): 54 to 129 s each on one H200.", "single point with LAK, 6 runs (309 to 311 atoms): 1,358 to 2,409 s each on 32 vCPUs (AMD EPYC, Intel Xeon).", "survey of an interstitial's places with the learned potential PET-MAD, 2 runs (311 atoms): 122 to 309 s each on 16 vCPUs (AMD EPYC).", "single point with PBEsol, 5 runs (309 to 311 atoms): 833 to 1,373 s each on 32 vCPUs (AMD EPYC, Intel Xeon)."]}